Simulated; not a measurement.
{"formula": "Au2(SeO3)2(SeO4)", "space_group": "Cmc2_1", "property": "point defect", "of": {"defect": "interstitial H"}, "method": {"name": "r²SCAN+rVV10 supercell at one k-point, searched from several starting structures in PBEsol, corrected for its size, and set against HSE06's band edges", "program": "VASP 6.6.1, with our DFT code for the band edges and the permittivity, and pydefect 0.10.1 for the correction", "known_error": "This sort of defect wasn't checked systematically, but donors' levels deeper than 0.1 eV were 0.4 eV from measured ones on average, and anion vacancies' 0.6 eV; formation energies were 0.5 eV off for Schottky and Frenkel pairs, nearly all in halides, and a like calculation of neutral oxygen vacancies was 0.8 eV off."}, "notes": ["Charges from +1 to −1 were calculated, in a supercell of 90 atoms whose images lie 10.4 Å apart. There, at one mean-value k-point, away from Γ, VASP relaxed 13 defect structures with PBEsol, and then, with r²SCAN+rVV10, the best at each charge that the defect held. A relaxation stops, often at its first step in the second functional, once it is predicted to gain under 4 meV more in the first or 8 meV in the second, and that gain is counted. One that runs out of steps may have up to 50 meV left. The size correction (after Kumagai and Oba) uses a static permittivity of 4.3 to 8.4 by axis.", "Only its likeliest places were calculated, so a lower one may have been missed. Only the nearest neighbours are listed, so longer bonds may be left out. HSE06 often makes so wide a gap too narrow, by a few tenths of an eV or, in the widest, by over 2 eV, so levels may lie further from one edge or both than is given, and one just inside the true gap may be missed. The edges' error also passes into the formation energies of charged states, and of those with a shallow or localised carrier.", "The remaining notes are on the crystal's structure and ground state.", "In our tests on compounds of Rh, Ir, Pd, Pt or Au with oxygen or a halogen, the gap in r²SCAN+rVV10 was typically 30 to 50% narrower than HSE06's, which may itself be too wide."], "caution": "Some of these results are doubtful; see the notes after them.", "structure": {"cell": {"a": 16.738, "b": 6.293, "c": 8.269}, "sites": [["Au", "8b", 0.1597, 0.0324, 0], ["Se", "4a", 0, 0.1351, 0.6558], ["Se", "8b", 0.1605, 0.4587, 0.3785], ["O", "4a", 0, 0.2349, 0.476], ["O", "4a", 0, 0.2897, 0.8111], ["O", "8b", 0.0793, 0.0362, 0.1783], ["O", "8b", 0.1533, 0.3461, 0.0219], ["O", "8b", 0.1698, 0.2776, 0.535], ["O", "8b", 0.2402, 0.0287, 0.8212]], "relaxed_in": "r²SCAN+rVV10", "starting_structure": "a measured one from the Crystallography Open Database"}, "values": {"host_band_gap_eV": 2.67, "stable_charges": [1, 0], "further_charges_may_be_stable": true, "transition_levels": [{"charges": "+1/0", "above_valence_band_eV": null, "below_conduction_band_eV": null}], "formation_energy_with_fermi_level_at_valence_band_top_eV": {"+1": -1.22, "0": null}, "formation_energy_with_fermi_level_in_mid_gap_eV": 0.12, "growth_for_these_energies": {"chemical_potentials_from_elements_at_0_K_eV": {"H": -1.63}, "in_equilibrium_with": ["solid Au₂O₃ from the Materials Project", "solid Au₂(Se₂O₅)(SeO₃)₂ from the Materials Project", "solid (H₃O)HSeO₄ from the Materials Project"]}, "unpaired_electrons": {"+1": 0, "0": 1}}, "ground_state": {"method": "r²SCAN+rVV10", "program": "our DFT code", "energy_above_hull_meV_per_atom": 8, "magnetic_order": "none"}, "notes_on_the_results": {"notes": ["Aligned by the mean electrostatic potential, HSE06's valence-band top lies 0.86 eV below r²SCAN+rVV10's, and its conduction-band bottom 0.47 eV above r²SCAN+rVV10's, whose gap is 1.34 eV with the supercell's settings. These values leave out spin–orbit coupling, which widens the ground state's gap by 0.08 eV. Unless it is said below, a deep level stays put while those edges move, so its depth changes by that edge's shift.", "It isn't known whether the defect can turn negative.", "At a charge of +1, it has 1 O at 1.09 Å, and one O atom has moved 0.9 Å towards it. At a charge of 0 the defect has the localised electron. 44% of its orbital is on one Au, with 35% in all on four O nearby. The Au's 4 bonds to O, of 1.99 to 2.05 Å, lengthen by between 0.08 and 0.14 Å.", "By these energies the crystal can't form from O₂ at 1000 K and 1 bar (−1.10 eV for O), so, of the growths that its competing phases allow, the one that needs the least of that gas is taken, whether or not it is the best. These energies put the crystal 4 meV per atom above its competing phases of other formulas, which is within the functional's error, so it is taken as level with them, which narrows the chemical potentials' range or fixes them. From H₂ gas at 1000 K and 1 bar, whatever else that would form, H⁺ costs −2.14 eV with the Fermi level at the valence-band top.", "The following capture's numbers are only for information, and aren't settled, since the energy of one of its two charges isn't. At a charge of 0 the defect can capture a hole from the valence-band top, which frees 2.08 eV. The atoms then move, by 2.3 amu^½ Å in mass-weighted distance, and give 0.62 eV to phonons, so the emission peaks at 1.45 eV. Of that relaxation, 0.12 eV is the correction for the cell's size, mostly for the ions' polarisation beyond it. The motion and its forces are only those within the cell. By the forces that set off that motion, the phonons' mean energy is 74 meV, and so the Huang–Rhys factor is 8.4. That makes the band 0.51 eV wide at half its height in the cold, and 0.54 eV at 300 K. The two states' parabolas cross 0.85 eV up, which is the classical barrier to capture without light. Any error in HSE06's gap passes into these energies.", "At a charge of 0 the electron is loosely trapped. In our tests such ones came out up to 1.1 eV deeper than in HSE06, so that charge's energy and levels aren't settled.", "These numbers aren't settled, and are only for information. With the Fermi level at the valence-band top, the formation energy came out at 0.86 eV at a charge of 0. A localised carrier's energy is from an orbital of the distorted cell without it, and moves with its band edge from r²SCAN to HSE06. Counted from the valence-band top, the runs put the level (+1/0) at 2.08 eV.", "Steam and hydrogen's other gaseous compounds are counted only as solids at 0 K, so in a crystal that hydrogen reduces easily the true formation energy is higher. With the Fermi level less than 1.22 eV above the valence-band top its energy is below zero, so it would form until it had pushed the Fermi level back."]}, "run_times": {"this_property": ["Our DFT code, r²SCAN single point (30 atoms, 24 k-points): 29 s on 4 vCPUs (AMD EPYC).", "Our DFT code, r²SCAN single point (30 atoms, 96 k-points): 18 s on 16 vCPUs (AMD EPYC).", "Our DFT code, r²SCAN single point with band energies (30 atoms, 24 k-points, bands at 49 k-points): 26 s on 16 vCPUs (AMD EPYC).", "Our DFT code, r²SCAN single point with band energies, 2 runs (30 atoms): 30 s (24 k-points, bands at 8 k-points) and 31 s (48 k-points, bands at 4 k-points) on 4 vCPUs.", "Our DFT code, HSE06 single point (30 atoms, 48 k-points): 2.3 min on 32 vCPUs (AMD EPYC).", "Our DFT code, r²SCAN DFPT Γ-point phonons, permittivity and Born charges with their ground state (30 atoms, 48 k-points, further k-points of its own for the field's response): 12 s on one H100 GPU.", "pydefect, finite-size charge corrections, 18 runs: 2 to 4 s each on 4 vCPUs (Intel Xeon), summing to 42 s.", "Its runs, timed or not, include those on the perfect crystal, and any on an element, but not those behind its hull of competing phases."]}}